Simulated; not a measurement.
{"formula": "Cu2CdGeS4", "space_group": "Pmn2_1", "property": "core-level binding energy in X-ray photoemission", "of": {"line": "S 2p3/2"}, "method": {"name": "HSE06 without the valence electrons' spin–orbit coupling, with a core electron taken out of one atom in a supercell of 32 atoms, and the valence electrons relaxed (ΔSCF)", "program": "dft", "known_error": "In our tests without moments, this calculation in HSE06 missed 25 measured lines of B to Ti by 0.45 eV on average, mostly on the low side."}, "notes": ["The hole leaves the supercell charged. The DFT code adds 0.31 eV for its periodic images, with the electrons' permittivity of 7.4 to 8.1 that it gives in r²SCAN.", "Counted from the valence band's top, an energy tells as much of that top as of the atom's charge, and a spectrum that is counted from the Fermi level would lie higher.", "The sites of S are numbered as the structure lists them, and a value without a site is the mean over its atoms.", "The energies are the calculation's own, with no measured line to set their scale. In the supercell, the DFT code's search for a lower state of the electrons was off. Satellites, vibrations and surfaces are left out.", "The remaining notes are on the crystal's structure and ground state.", "r²SCAN puts Cu's and Ag's filled d levels too high, so such a compound's gap is typically 0.6 to 1.1 eV too narrow, and can close."], "values": {"binding_energy_from_the_valence_band_top_eV": 161.35, "binding_energy_from_the_valence_band_top_by_site_eV": {"S1": 161.37, "S2": 161.34, "S3": 161.35}, "counted_from": "the valence band's top"}, "structure": {"cell": {"a": 7.698, "b": 6.536, "c": 6.293}, "sites": [["Cu", "4b", 0.2494, 0.172, 0], ["Cd", "2a", 0, 0.3423, 0.498], ["Ge", "2a", 0, 0.6776, 0.9958], ["S", "2a", 0, 0.3451, 0.9027], ["S", "2a", 0, 0.7047, 0.3523], ["S", "4b", 0.2304, 0.8449, 0.863]], "relaxed_in": "r²SCAN", "starting_structure": "a measured one from the Crystallography Open Database"}, "ground_state": {"method": "r²SCAN", "program": "dft", "energy_above_hull_meV_per_atom": 0, "magnetic_order": "none"}, "notes_on_the_results": {"notes": ["The same calculation in plain r²SCAN gives a mean of 164.02 eV. Part of that difference is the core's own, and alike in all of the element's crystals."]}, "run_times": {"this_property": ["HSE06 single point (16 atoms, 32 k-points): 62 s on 16 vCPUs (AMD EPYC).", "r²SCAN DFPT permittivity and Born charges with their ground state (16 atoms, 96 k-points, 504-point k-mesh for the density and further k-points of its own for the field's response): 11 min on 16 vCPUs (Intel Xeon).", "pydefect, image-charge correction: 2 s on 4 vCPUs (AMD EPYC).", "HSE06 ΔSCF core-level binding energy from a ground state and a spin-polarised core-hole run, 3 runs (32 atoms, 16 k-points): 11 to 15 min each on 32 vCPUs (AMD EPYC), summing to 39 min.", "r²SCAN single point (16 atoms, 32 k-points): 16 s on 4 vCPUs (AMD EPYC).", "r²SCAN ΔSCF core-level binding energy from a ground state and a spin-polarised core-hole run, 3 runs (32 atoms, 16 k-points): 58 s to 2.7 min each on 16 vCPUs, summing to 4.7 min.", "Together these used 25 vCPU-hours."]}}